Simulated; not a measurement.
{"formula": "GeSe2", "space_group": "I-42d", "property": "a dopant's or impurity's charge states, levels and formation energy", "of": {"defect": "Si on Se's site"}, "series": ["Guests on Se's site in GeSe2 (I-42d)", "Si on Se's site in different crystals"], "results": {"r²SCAN+rVV10": {"method": {"name": "r²SCAN+rVV10 supercell at one k-point, searched from several starting structures in PBEsol, corrected for its size, and set against HSE06's band edges, with the energies of the states that are stable or nearly so from a larger supercell of 96 atoms", "program": "VASP 6.6.1 for the supercells and the alignment of the band edges, and our DFT code for the host's permittivities, gap in HSE06 and competing phases, with our own scripts for the search, the relaxations and the size correction", "known_error": "As it's run here, against 16 measured levels of s and p elements on a site (12 in Si or Ge), this method was 0.09 eV off on average, or 7% of the gap (34% at worst), where guessing mid-gap is 31% off. That passed our mark. It gave no value for 2 more. The tests of the method as it's run here weren't blind: the calculation, and our rules for which values count, were refined after results on those cases had been seen, though nothing was fitted to them. Formation energies were checked only for 8 interstitial 3d metals in Si, and were 0.43 eV (16%) from measured ones on average, and mostly too low.", "formation_energies": "They are VASP's, all lowered by 0.01 eV, which is our DFT code's difference from it on single points at a charge of 0, each with its own elements. That is because VASP's PAW files here are lighter."}, "values": {"host_band_gap_in_HSE06_eV": 2.38, "stable_charges": [2, 1, 0, -1, -2], "further_charges_may_be_stable": true, "transition_levels": [{"charges": "+2/+1", "above_valence_band_eV": 0.51, "below_conduction_band_eV": 1.86}, {"charges": "+1/0", "above_valence_band_eV": 0.56, "below_conduction_band_eV": 1.81}, {"charges": "0/-1", "above_valence_band_eV": 1.43, "below_conduction_band_eV": 0.94}, {"charges": "-1/-2", "above_valence_band_eV": 1.47, "below_conduction_band_eV": 0.91}], "formation_energy_with_fermi_level_at_valence_band_top_eV": {"+2": 1.5, "+1": 2.02, "0": 2.58, "-1": 4.01, "-2": 5.48}, "formation_energy_with_fermi_level_in_mid_gap_eV": 2.58, "growth_for_these_energies": {"favours_the_defect": "most", "chemical_potentials_from_elements_at_0_K_eV": {"Si": -0.67, "Se": -0.42}, "in_equilibrium_with": ["solid GeSe from Alexandria", "solid SiSe₂ (structure by analogy)"]}, "unpaired_electrons": {"+2": 0, "+1": 1, "0": 0, "-1": 1, "-2": 0}, "capture_of_a_carrier": {"charge_before": -1, "captures": "hole", "zero_phonon_line_eV": 1.43, "mean_phonon_energy_meV": 15, "huang_rhys_factor": null, "classical_barrier_to_nonradiative_capture_eV": 0.5, "emission_peak_if_radiative_eV": 0.96}}, "bader_charges": {"method": "Bader's partition of r²SCAN+rVV10's density in our DFT code, on VASP's structures and spins, in units of e. They are usually much smaller than formal charges.", "by_the_cell's_charge": {"+2": {"guest": 0.87, "atom_that_it_replaces": -0.5, "nearest_neighbours": [{"element": "Se", "count": 3, "mean_charge": -0.56, "in_the_perfect_crystal": -0.5}]}, "+1": {"guest": 0.55, "atom_that_it_replaces": -0.5, "nearest_neighbours": [{"element": "Ge", "count": 2, "mean_charge": 0.7, "in_the_perfect_crystal": 1.01}, {"element": "Se", "count": 1, "mean_charge": -0.5, "in_the_perfect_crystal": -0.5}]}, "0": {"guest": 0.5, "atom_that_it_replaces": -0.5, "nearest_neighbours": [{"element": "Ge", "count": 2, "mean_charge": 0.62, "in_the_perfect_crystal": 1.01}, {"element": "Se", "count": 1, "mean_charge": -0.52, "in_the_perfect_crystal": -0.5}]}, "−1": {"atom_that_it_replaces": -0.5, "nearest_neighbours": [{"element": "Ge", "count": 2, "in_the_perfect_crystal": 1.01}, {"element": "Se", "count": 1, "mean_charge": -0.65, "in_the_perfect_crystal": -0.51}]}, "−2": {"guest": 0.65, "atom_that_it_replaces": -0.5, "nearest_neighbours": [{"element": "Ge", "count": 2, "mean_charge": 0.55, "in_the_perfect_crystal": 1.01}, {"element": "Se", "count": 1, "mean_charge": -0.71, "in_the_perfect_crystal": -0.51}]}}}, "second_code": {"method": "Our DFT code repeated the stable states in r²SCAN+rVV10 as single points on VASP's structures and spins, with its own PAW files and its own energies of the elements. It then searched each for a lower electronic state, with the spin free and the atoms held. The structures, the band edges, any change in a larger supercell and any hydrogen-like estimate are taken from the first calculation, so those aren't checked.", "levels_above_valence_band": {"(+2/+1)": {"VASP_eV": 0.51, "dft_eV": 0.5, "difference_as_percent_of_the_gap": -0.4}, "(+1/0)": {"VASP_eV": 0.56, "dft_eV": 0.56, "difference_as_percent_of_the_gap": 0.0}, "(0/−1)": {"VASP_eV": 1.43, "dft_eV": 1.43, "difference_as_percent_of_the_gap": -0.1}, "(−1/−2)": {"VASP_eV": 1.47, "dft_eV": 1.46, "difference_as_percent_of_the_gap": -0.1}}, "formation_energy_from_the_elements_in_mid_gap": {"VASP_eV": 2.34, "dft_eV": 2.33, "difference_as_percent": -0.3}, "search_by_charge": {"+2": "It found no state more than 0.05 eV lower.", "+1": "It found no state more than 0.05 eV lower.", "0": "It found no state more than 0.05 eV lower.", "−1": "It found no state more than 0.05 eV lower.", "−2": "It found no state more than 0.05 eV lower."}}, "g0w0": {"method": "Our DFT code ran G₀W₀ from r²SCAN, without spin–orbit coupling, on the host's own cell, with a k-mesh of 4×4×4, and on the defect's closed shells, with the supercell's 48 sites and one k-point. A closed shell's quasiparticle gives the level with the atoms held, and our own code corrects that for the cell's size, taking its charge as a point. VASP's energy of the relaxation that follows is added where an electron leaves, and subtracted where one arrives. A level that takes several electrons at once is the mean of its steps. These levels weren't converged in the cell's size or checked against measurements, and a d or f level can depend strongly on the functional from which G₀W₀ starts.", "host's_gap_eV": 2.7, "levels": {"(+2/+1)": {"r²SCAN+rVV10's_level_as_percent_of_HSE06's_gap": 22, "G₀W₀'s_level_above_its_valence_band_eV": 0.67, "as_percent_of_its_gap": 25, "steps": [{"from_charge": 2, "to_charge": 1, "G₀W₀'s_level_with_the_atoms_held_eV": 1.5, "r²SCAN+rVV10's_relaxation_energy_eV": 0.68, "doubt": "Relaxed from its copy nearest the initial structure, the final state lies 0.09 eV lower in this supercell, so the relaxation energy is unsure by at least that difference.", "change_in_a_larger_supercell_eV": -0.16}]}, "(+1/0)": {"r²SCAN+rVV10's_level_as_percent_of_HSE06's_gap": 24, "G₀W₀'s_level_above_its_valence_band_eV": 0.58, "as_percent_of_its_gap": 22, "steps": [{"from_charge": 0, "to_charge": 1, "G₀W₀'s_level_with_the_atoms_held_eV": 0.31, "r²SCAN+rVV10's_relaxation_energy_eV": 0.25, "further_fall_to_the_orientation_as_found_eV": -0.09, "note": "That relaxation is to the final state as relaxed again from its copy nearest the initial structure. The further fall is probably an artefact of this supercell and its k-point. It enters the level as a relaxation does, since the larger supercell's change counts from the orientation as found.", "change_in_a_larger_supercell_eV": 0.11}]}, "(0/−1)": {"r²SCAN+rVV10's_level_as_percent_of_HSE06's_gap": 60, "G₀W₀'s_level_above_its_valence_band_eV": 1.75, "as_percent_of_its_gap": 65, "steps": [{"from_charge": 0, "to_charge": -1, "G₀W₀'s_level_with_the_atoms_held_eV": 2.53, "r²SCAN+rVV10's_relaxation_energy_eV": 0.67, "change_in_a_larger_supercell_eV": -0.11}]}, "(−1/−2)": {"r²SCAN+rVV10's_level_as_percent_of_HSE06's_gap": 62, "G₀W₀'s_level_above_its_valence_band_eV": 1.64, "as_percent_of_its_gap": 61, "steps": [{"from_charge": -2, "to_charge": -1, "G₀W₀'s_level_with_the_atoms_held_eV": 1.15, "r²SCAN+rVV10's_relaxation_energy_eV": 0.36, "change_in_a_larger_supercell_eV": 0.13}]}}}}, "HSE06": {"method": {"name": "HSE06 supercell at one k-point, with the atoms relaxed from where r²SCAN+rVV10 left them after a search in PBEsol, and corrected for its size, with r²SCAN+rVV10's changes of energy in a larger supercell of 96 atoms", "program": "Our DFT code, after the semilocal runs in VASP 6.6.1, with our own scripts for the search, the relaxations and the size correction", "known_error": "As it's run here, against 18 measured levels of s and p elements on a site (13 in Si or Ge), this method was 0.08 eV off on average, or 9% of the gap (36% at worst), and mostly too high, where guessing mid-gap is 32% off. That passed our mark. The tests of the method as it's run here weren't blind: the calculation, and our rules for which values count, were refined after results on those cases had been seen, though nothing was fitted to them."}, "values": {"host_band_gap_eV": 2.45, "stable_charges": [2, 0, -2], "further_charges_may_be_stable": true, "transition_levels": [{"charges": "+2/0", "above_valence_band_eV": 0.58, "below_conduction_band_eV": 1.86}, {"charges": "0/-2", "above_valence_band_eV": 1.54, "below_conduction_band_eV": 0.91}]}}, "DD-RSH-CAM": {"method": {"name": "DD-RSH-CAM supercell at one k-point, with the atoms relaxed from where r²SCAN+rVV10 left them after a search in PBEsol, and corrected for its size, with r²SCAN+rVV10's changes of energy in a larger supercell of 96 atoms", "program": "Our DFT code, after the semilocal runs in VASP 6.6.1, with our own scripts for the search, the relaxations and the size correction", "known_error": "As it's run here, against 16 measured levels of s and p elements on a site (13 in Si or Ge), this method was 0.10 eV off on average, or 10% of the gap (42% at worst), and mostly too high, where guessing mid-gap is 31% off. That passed our mark. It gave no value for 2 more. The tests of the method as it's run here weren't blind: the calculation, and our rules for which values count, were refined after results on those cases had been seen, though nothing was fitted to them."}, "values": {"host_band_gap_eV": 2.85, "stable_charges": [2, 0, -2], "further_charges_may_be_stable": true, "transition_levels": [{"charges": "+2/0", "above_valence_band_eV": 0.79, "below_conduction_band_eV": 2.06}, {"charges": "0/-2", "above_valence_band_eV": 1.78, "below_conduction_band_eV": 1.07}]}}}, "formation_energy_from_the_elements_in_mid_gap": {"about": "The guest comes from its element at 0 K, and any atom that it replaces returns to its own, so no compound limits their chemical potentials. The Fermi level is in the middle of HSE06's gap, and each method has its own lowest charge there. The elements have r²SCAN's structures and magnetic orders in each method, but for weak moments and moves worth under 0.05 eV, and any change that r²SCAN found in a larger supercell is added in each. Unless it's noted otherwise, the r²SCAN and rev-vdW-DF2 values are VASP's, shifted by our DFT code's difference from it on single points in r²SCAN. The HSE06 value comes from the same code and supercells as its levels, with no dispersion forces. The rev-vdW-DF2 value comes from single points in VASP on r²SCAN's structures and spins, at each charge within 0.5 eV of the lowest in r²SCAN. HSE06's and rev-vdW-DF2's formation energies haven't been checked against measurements.", "r²SCAN+rVV10": {"program": "VASP, shifted towards our DFT code", "charge": 0, "energy_eV": 2.33}, "HSE06": {"program": "our DFT code", "charge": 0, "energy_eV": 2.34, "by_charge_with_fermi_level_at_valence_band_top_eV": {"+2": 1.18, "0": 2.34, "−2": 5.41}}, "rev-vdW-DF2": {"program": "VASP, shifted towards our DFT code", "charge": 0, "energy_eV": 1.73}, "agreement": {"on_the_sign": "they agree", "spread_eV": 0.61}}, "explaining_quantities": {"about": "These are for the first supercell, and the charges that came out stable, except those whose energy is only an estimate. Each functional relaxes from the last one's structure, and stops once it's predicted to gain under 8 meV more (16 in r²SCAN, after its first step), so distances may be a few hundredths of an Å off its own minimum, or still the last one's. One k-point can split bonds that should be equal, by as much as 6% for a soft centre in a narrow gap, and so a splitting of that size doesn't show a real distortion. A guest's move off its site may be false too. Orbitals are Kohn–Sham ones at the supercell's one k-point, which misses the band edges, and count from that functional's own valence-band top with no correction for the cell's charge, so they aren't transition levels. The nearest atoms needn't all be bonded.", "host_band_edges_on_r²SCAN+rVV10's_structure_with_the_mean_potentials_aligned": {"r²SCAN+rVV10": {"valence_band_top_eV": 0.0, "conduction_band_bottom_eV": 1.8}, "HSE06": {"valence_band_top_eV": -0.28, "conduction_band_bottom_eV": 2.09}}, "host_static_permittivity_in_r²SCAN_principal_values": [9.4, 9.4, 10.5], "r²SCAN+rVV10": {"moments_and_shares": "within VASP's atomic spheres", "nearest_atoms_of_the_replaced_atom_Å": {"Ge": [2.37, 2.37]}, "by_charge": {"+2": {"nearest_atoms_Å": {"Se": [2.45, 2.58, 2.6]}, "guest_off_its_site_Å": 2.08, "largest_move_of_a_host_atom_Å": 0.69, "the_cell's_moment_μB": 0, "highest_filled_orbital": {"eV": -0.13, "percent_on_the_guest": 2}, "lowest_empty_orbital": {"eV": 1.37, "percent_on_the_guest": 0}}, "+1": {"nearest_atoms_Å": {"Ge": [2.48, 2.59], "Se": [2.59]}, "largest_move_of_a_host_atom_Å": 0.96, "the_cell's_moment_μB": 1, "moment_on_the_guest_μB": 0.2, "highest_filled_orbital": {"eV": 0.08, "percent_on_the_guest": 19}, "lowest_empty_orbital": {"eV": 0.77, "percent_on_the_guest": 25}}, "0": {"nearest_atoms_Å": {"Ge": [2.47, 2.62], "Se": [2.65]}, "guest_off_its_site_Å": 0.79, "largest_move_of_a_host_atom_Å": 0.89, "the_cell's_moment_μB": 0, "highest_filled_orbital": {"eV": 0.22, "percent_on_the_guest": 19}, "lowest_empty_orbital": {"eV": 1.73, "percent_on_the_guest": 7}}, "-1": {"nearest_atoms_Å": {"Ge": [2.43, 2.5], "Se": [2.44]}, "guest_off_its_site_Å": 0.77, "largest_move_of_a_host_atom_Å": 0.76, "the_cell's_moment_μB": 1, "moment_on_the_guest_μB": 0.02, "highest_filled_orbital": {"eV": 0.64, "percent_on_the_guest": 4}, "lowest_empty_orbital": {"eV": 1.15, "percent_on_the_guest": 3}}, "-2": {"nearest_atoms_Å": {"Se": [2.39], "Ge": [2.4, 2.44]}, "guest_off_its_site_Å": 0.31, "largest_move_of_a_host_atom_Å": 1.16, "the_cell's_moment_μB": 0, "highest_filled_orbital": {"eV": 0.42, "percent_on_the_guest": 7}, "lowest_empty_orbital": {"eV": 1.89, "percent_on_the_guest": 1}}}}, "HSE06": {"moments_and_shares": "Hirshfeld's and Voronoi's, in our DFT code", "nearest_atoms_of_the_replaced_atom_Å": {"Ge": [2.36, 2.36]}, "by_charge": {"+2": {"nearest_atoms_Å": {"Se": [2.46, 2.56, 2.58]}, "guest_off_its_site_Å": 2.09, "largest_move_of_a_host_atom_Å": 0.71, "the_cell's_moment_μB": 0, "highest_filled_orbital": {"eV": -0.16, "percent_on_the_guest": 5}, "lowest_empty_orbital": {"eV": 1.99, "percent_on_the_guest": 1}}, "0": {"nearest_atoms_Å": {"Ge": [2.46, 2.6], "Se": [2.66]}, "guest_off_its_site_Å": 0.82, "largest_move_of_a_host_atom_Å": 0.91, "the_cell's_moment_μB": 0, "highest_filled_orbital": {"eV": 0.28, "percent_on_the_guest": 24}, "lowest_empty_orbital": {"eV": 2.33, "percent_on_the_guest": 14}}, "-2": {"nearest_atoms_Å": {"Se": [2.37], "Ge": [2.39, 2.44]}, "guest_off_its_site_Å": 0.33, "largest_move_of_a_host_atom_Å": 1.18, "the_cell's_moment_μB": 0, "highest_filled_orbital": {"eV": 0.5, "percent_on_the_guest": 7}, "lowest_empty_orbital": {"eV": 2.52, "percent_on_the_guest": 4}}}}, "DD-RSH-CAM": {"moments_and_shares": "Hirshfeld's and Voronoi's, in our DFT code", "nearest_atoms_of_the_replaced_atom_Å": {"Ge": [2.36, 2.36]}, "by_charge": {"+2": {"nearest_atoms_Å": {"Se": [2.45, 2.56, 2.58]}, "guest_off_its_site_Å": 2.09, "largest_move_of_a_host_atom_Å": 0.72, "the_cell's_moment_μB": 0, "highest_filled_orbital": {"eV": -0.13, "percent_on_the_guest": 7}, "lowest_empty_orbital": {"eV": 2.43, "percent_on_the_guest": 2}}, "0": {"nearest_atoms_Å": {"Ge": [2.47, 2.6], "Se": [2.67]}, "guest_off_its_site_Å": 0.81, "largest_move_of_a_host_atom_Å": 0.9, "the_cell's_moment_μB": 0, "highest_filled_orbital": {"eV": 0.33, "percent_on_the_guest": 26}, "lowest_empty_orbital": {"eV": 2.73, "percent_on_the_guest": 17}}, "-2": {"nearest_atoms_Å": {"Se": [2.37], "Ge": [2.39, 2.44]}, "guest_off_its_site_Å": 0.32, "largest_move_of_a_host_atom_Å": 1.18, "the_cell's_moment_μB": 0, "highest_filled_orbital": {"eV": 0.58, "percent_on_the_guest": 8}, "lowest_empty_orbital": {"eV": 2.93, "percent_on_the_guest": 4}}}}}, "structure": {"host": {"relaxed_in": "r²SCAN+rVV10", "relaxed_by": "our DFT code", "cell": {"a": 5.793, "c": 9.642}, "sites": [["Ge", "4a", 0, 0, 0], ["Se", "8d", 0.2477, 0.25, 0.125]], "starting_structure": "a calculated one from the Materials Project"}, "defect_in_r²SCAN+rVV10": {"supercell_vectors_Å": [[-11.586, 0.0, 0.0], [0.0, -11.586, 0.0], [-5.793, -5.793, 9.642]], "the_16_nearest_atoms_from_the_guest_by_charge_Å": {"+2": [["Se", 1.56, -1.67, -0.9], ["Se", -1.36, -1.52, 1.58], ["Se", 1.59, 1.09, 1.75], ["Se", -1.52, -1.26, -2.9], ["Ge", -3.03, 0.29, -1.78], ["Ge", 2.97, -0.05, -2.08], ["Se", 1.41, 1.4, -3.09], ["Ge", -0.12, 2.56, 2.76], ["Ge", -3.05, 2.31, 0.06], ["Ge", 2.95, 2.7, 0.41], ["Se", -1.43, 3.7, 1.15], ["Ge", -2.94, -2.94, 0.28], ["Ge", 0.07, -3.06, 2.87], ["Ge", -0.02, -0.07, -4.33], ["Ge", 2.99, -3.09, 0.56], ["Se", 1.48, 4.17, -0.71]], "+1": [["Ge", -1.75, 1.21, 1.29], ["Se", 1.73, -0.34, 1.9], ["Ge", -1.54, -1.83, -0.99], ["Se", 2.3, -0.49, -2.25], ["Se", -0.5, 2.51, -2.35], ["Se", 2.45, 2.6, -0.04], ["Se", -3.14, -0.46, -2.23], ["Se", -0.58, 2.75, 2.68], ["Ge", 0.8, 1.17, 3.69], ["Ge", 3.76, 1.01, 1.09], ["Se", -3.24, -0.33, 2.38], ["Se", -3.3, 2.5, 0.06], ["Se", -0.44, -3.4, -2.39], ["Ge", 0.94, -1.94, -3.61], ["Se", 2.48, -3.4, 0.04], ["Se", -0.41, -3.33, 2.55]], "0": [["Ge", -1.81, -0.95, -1.38], ["Ge", -1.59, 1.93, 0.79], ["Se", 1.67, 0.51, -2.0], ["Se", 2.29, -2.38, 0.08], ["Se", -0.6, -2.35, 2.33], ["Se", 2.44, 0.71, 2.44], ["Ge", 3.6, -0.79, -1.08], ["Se", -0.73, -2.54, -2.83], ["Se", -3.23, 0.64, 2.11], ["Ge", 0.75, -1.01, -3.77], ["Se", -3.36, -2.3, -0.15], ["Se", -0.54, 3.49, 2.29], ["Se", -3.41, 0.53, -2.43], ["Ge", 0.85, 2.1, 3.57], ["Se", 2.39, 3.57, -0.03], ["Ge", -2.0, -3.8, 1.07]], "-1": [["Ge", -1.69, 0.83, 1.54], ["Se", -0.53, 1.72, -1.66], ["Ge", -1.47, -1.81, -0.91], ["Se", 2.74, 2.28, 0.37], ["Se", 2.8, -0.7, -2.17], ["Se", -0.26, 2.25, 2.9], ["Se", -3.16, -0.62, -2.16], ["Se", 2.65, -0.68, 2.77], ["Ge", -1.81, 3.49, -0.61], ["Se", -0.21, -3.46, -2.12], ["Ge", 1.29, -2.13, -3.33], ["Se", -3.32, 2.41, 0.8], ["Se", -3.05, -0.69, 2.78], ["Ge", 1.23, 0.79, 3.98], ["Se", -0.13, -3.54, 2.69], ["Ge", 4.11, 0.75, 1.58]], "-2": [["Se", -0.21, 1.73, -1.63], ["Ge", -1.61, 1.05, 1.43], ["Ge", -1.5, -1.59, -1.07], ["Se", 2.81, -0.29, -2.41], ["Se", -0.17, 2.55, 2.7], ["Se", 2.83, -0.28, 2.44], ["Se", -3.03, -0.27, -2.4], ["Se", 2.87, 2.65, 0.03], ["Se", -0.16, -3.12, -2.37], ["Ge", -1.58, 3.57, -0.88], ["Se", -0.12, -3.26, 2.34], ["Se", -2.99, -0.41, 2.7], ["Ge", 1.41, 1.15, 3.72], ["Se", -3.16, 2.67, 0.59], ["Ge", 1.32, -1.75, -3.57], ["Se", 2.85, -3.18, 0.06]]}}}, "notes": {"on all the methods": ["Charges from +2 to −4 were calculated, in a supercell of 48 atoms whose images lie 11.6 Å apart. There, at one mean-value k-point, away from Γ, VASP relaxed 132 defect structures with PBEsol, and then, with r²SCAN+rVV10, the best at each charge that the defect held. A relaxation stops, often at its first step in the second functional, once it is predicted to gain under 4 meV more in the first or 8 meV in the second (16 after its first step), and that gain is counted. One that runs out of steps may have up to 50 meV left. The size correction (after Kumagai and Oba) uses a static permittivity of 9.4 to 10.5 by axis. Of the structures in PBEsol, 84 began from random distortions, at charges of +2, +1, 0, −1, −2, −3 and −4, and four of these came to no usable end. Where PBEsol left other forms near the best there, the lowest few were relaxed in r²SCAN+rVV10 too. Last, seven in PBEsol began from the best structure of a nearby charge. That stage, with its finds carried to nearby charges, lowered the first supercell's own state by 0.18 eV at +1 and 0.17 eV at −3. Since the first supercell's size can decide between close structures, five more of them, at charges of 0, −1 and −2, were relaxed in r²SCAN+rVV10 in a larger one too. No clearly lower state came of that.", "At a charge of −3 the search's last stage found a form 0.2 eV lower in PBEsol. It isn't counted, since it moved atoms too far out for this cell, may have distorted the crystal as a whole, or didn't settle in r²SCAN+rVV10, so such a state isn't ruled out, and the energy and levels at that charge may be off by as much. At a charge of −4 the search's last stage found a form 0.2 eV lower in PBEsol. It isn't counted, since it moved atoms too far out for this cell, may have distorted the crystal as a whole, or didn't settle in r²SCAN+rVV10, so such a state isn't ruled out, and the energy and levels at that charge may be off by as much.", "At a charge of +2 it has moved so far that it is really an interstitial beside a vacancy.", "Only the nearest neighbours are listed, so longer bonds may be left out.", "Every value leaves out spin–orbit coupling, which in r²SCAN+rVV10 narrows the host's gap by 0.06 eV (4%).", "The host was relaxed with its symmetry kept. On a coarser k-mesh that both codes took, VASP's gap with the supercell's PAW files differs from our DFT code's in HSE06 by +0.000 eV (+0.0%), and in DD-RSH-CAM by −0.019 eV (−0.7%).", "DD-RSH-CAM's share of exact exchange comes from the electronic permittivity in r²SCAN, and wasn't made self-consistent. Fitted to the screening in the random-phase approximation on r²SCAN's bands, its inverse range is 1.19 Å⁻¹.", "The search can still miss a lower structure. In 91 settled defects of a random sample, twelve further random starting structures at each charge that they held lowered the least energy at some Fermi level by over 0.1 eV in 11, in r²SCAN's first supercell. The median of those falls was 0.4 eV (17% of the gap), and the largest 1.9 eV. Counting unstable charges too, 27 of 424 states fell by over 0.1 eV. This record's values include no such further random structures.", "At a charge of +1 and −3, the stage with random starts replaced the search's earlier state, for a gain of under 0.5 eV. That earlier state didn't go on to any larger supercell or hybrid, where it could be the lower. ", "To scale any error here, 0.1 eV is 4.2% of this crystal's gap in HSE06. The tests and other runs of ours that the methods' notes cite mostly used earlier builds of the programs."], "on r²SCAN+rVV10": ["Aligned by the mean electrostatic potential, HSE06's valence-band top lies 0.28 eV below r²SCAN+rVV10's, and its conduction-band bottom 0.29 eV above r²SCAN+rVV10's, whose gap is 1.80 eV with the supercell's settings. Unless it is said below, a deep level stays put while those edges move, so its depth changes by that edge's shift.", "With r²SCAN+rVV10, VASP also relaxed the states that are stable or nearly so in a larger supercell, of 96 atoms whose images lie 15.1 Å apart, and corrected them likewise. That changed their energies by +0.08 eV at +2, −0.07 eV at +1, +0.04 eV at 0, −0.07 eV at −1, +0.05 eV at −2, +0.31 eV at −3 and +0.71 eV at −4. The results include those changes, while the structures and the relaxation that follows a capture are the first cell's. Any other charge takes the change of the nearest one that was repeated. Counting from the valence-band top, the first cell alone gave (+2/0) at 0.56 eV; (0/−2) at 1.44 eV; (−2/−4) at 2.23 eV. A still larger cell might move (+2/+1), (+1/0), (0/−1) and (−1/−2) by up to as much again, either way.", "At a charge of −2, it has 1 Se at 2.39 Å and 2 Ge at 2.40 to 2.44 Å, where Se had 2 Ge at 2.37 Å, and lies 0.3 Å off the site, and one Se atom has moved 1.2 Å towards the defect's site. At a charge of −1, with one unpaired electron and 56% of the atoms' spin on one Ge and two Se, it has 2 Ge at 2.43 to 2.50 Å and 1 Se at 2.44 Å, where Se had 2 Ge at 2.37 Å, and lies 0.8 Å off the site, and one Se atom has moved 0.8 Å towards the defect's site. At a charge of 0, it has 2 Ge at 2.47 to 2.62 Å and 1 Se at 2.65 Å, where Se had 2 Ge at 2.37 Å, and lies 0.8 Å off the site, and one Se atom has moved 0.9 Å towards the defect's site. At a charge of +1, with one unpaired electron and 36% of the atoms' spin on one Si, it has 2 Ge at 2.48 to 2.59 Å and 1 Se at 2.59 Å, where Se had 2 Ge at 2.37 Å, and lies 0.6 Å off the site, and one Se atom has moved 1.0 Å towards the defect's site. At a charge of +2, it has 3 Se at 2.45 to 2.60 Å, where Se had 2 Ge at 2.37 Å (of which 2 Ge are now 3.53 to 3.82 Å away), and lies 2.1 Å off the site.", "At a charge of −4 it or the atoms near it can rearrange, but the best such structure that was found misses being stable by 0.36 eV where it comes nearest: it has 2 Se at 2.37 to 2.57 Å and 2 Ge at 2.51 to 2.77 Å, where Se had 2 Ge at 2.37 Å, and lies 1.0 Å off the site, and one Se atom has moved 1.0 Å towards the defect's site.", "At a charge of −1 the defect can capture a hole from the valence-band top, which frees 1.43 eV. The atoms then move, by 16.4 amu^½ Å in mass-weighted distance, and give 0.47 eV to phonons, so the emission peaks at 0.96 eV. Of that relaxation, 0.05 eV is the correction for the cell's size, mostly for the ions' polarisation beyond it. The motion and its forces are only those within the cell. By the forces that set off that motion, the phonons' mean energy is 15 meV. That makes the band 0.19 eV wide at half its height in the cold, and 0.37 eV at 300 K. The two states' parabolas cross 0.50 eV up, which is the classical barrier to capture without light. Any error in HSE06's gap passes into these energies. The two charges' structures weren't found in matching places and orientations, and copies that are alike in the crystal can differ in energy in this supercell at its one k-point. So the final state was relaxed again from its copy nearest the initial structure, and ended 0.14 eV higher. The forces lead towards that copy, so the relaxation and distance above are to it. Stiff modes rule the phonons' mean energy, and far softer ones the atoms' motion, so that Huang–Rhys factor can't be trusted. In our tests of an earlier version of this method in GaN, emission peaks were 0.15 to 0.9 eV too low, or 4 to 26% of its gap.", "These numbers aren't settled, and are only for information. With the Fermi level at the valence-band top, the formation energy came out at 8.13 eV at a charge of −3 and 10.59 eV at −4.", "The charges +1 and −1 are stable by 0.02 eV at most, which is within this method's error, so they may not all be stable.", "The chemical potentials rest on energies at 0 K in r²SCAN+rVV10, by our DFT code, of the elements, the host and any competing phases, each relaxed within its symmetry and searched for lower magnetic states in small cells. Those phases were picked from lists of known and predicted crystals by earlier calculations and learned potentials' estimates, so one may have been missed. Unmeasured cells that seem to be only the host with a little of the guest weren't counted."], "on HSE06": ["Our DFT code then relaxed the perfect cell and seven of the defect's structures in HSE06, on the same lattice but without dispersion forces. The perfect cell's atoms moved by up to 0.02 Å, which gained 0.05 eV, and the defect's structures were given the same moves beforehand. The valence-band top and the gap of 2.44 eV are HSE06's by our DFT code for the crystal's own cell, whose atoms were relaxed likewise, but on a k-mesh and with its symmetry kept. That widened the gap by 0.07 eV.", "At each structure's end our DFT code searched for a lower electronic state, with the net spin free. The atoms were held in that search, so it can miss a state that is lower only once they have moved. For the states that count it found none more than 0.03 eV lower.", "With r²SCAN+rVV10, VASP also relaxed the states that are stable or nearly so in a larger supercell, of 96 atoms whose images lie 15.1 Å apart, and corrected them likewise. That changed their energies by +0.08 eV at +2, −0.07 eV at +1, +0.04 eV at 0, −0.07 eV at −1, +0.05 eV at −2, +0.31 eV at −3 and +0.71 eV at −4. HSE06 wasn't run in that cell, and its energies at those charges are given the same changes. A still larger cell might move a level by up to as much again, either way. Any other charge takes the change of the nearest one that was repeated.", "As the Fermi level rises through the gap, the defect's charge goes from +2 to 0, then −2. (+2/0) lies 0.58 eV above the valence-band top and 1.86 eV below the conduction-band bottom. It takes more than one electron at once, but there the charge +1 lies 0.03 eV higher, so near that a negative U isn't shown. (0/−2) lies 1.54 eV above the valence-band top and 0.91 eV below the conduction-band bottom. It takes more than one electron at once, but there the charge −1 lies 0.02 eV higher, so near that a negative U isn't shown.", "Counting from the valence-band top, the study from r²SCAN+rVV10's energies, in HSE06's gap of 2.38 eV on r²SCAN's structure, has (+2/+1) at 0.51 eV; (+1/0) at 0.56 eV; (0/−1) at 1.43 eV; (−1/−2) at 1.47 eV.", "At a charge of −2, it has 1 Se at 2.37 Å and 2 Ge at 2.39 to 2.44 Å, where Se had 2 Ge at 2.36 Å, and lies 0.3 Å off the site, and one Se atom has moved 1.2 Å towards the defect's site. At a charge of 0, it has 2 Ge at 2.46 to 2.60 Å and 1 Se at 2.66 Å, where Se had 2 Ge at 2.36 Å, and lies 0.8 Å off the site, and one Se atom has moved 0.9 Å towards the defect's site. At a charge of +2, it has 3 Se at 2.46 to 2.58 Å, where Se had 2 Ge at 2.36 Å (of which 2 Ge are now 3.51 to 3.80 Å away), and lies 2.1 Å off the site, and one Se atom has moved 0.7 Å towards the defect's site.", "At a charge of −4 it can rearrange, but the best such structure that was found misses being stable by 0.41 eV where it comes nearest: it has 2 Se at 2.37 to 2.55 Å and 2 Ge at 2.50 to 2.76 Å, where Se had 2 Ge at 2.36 Å, and lies 1.0 Å off the site, and one Se atom has moved 1.0 Å towards the defect's site.", "The defect's own relaxation in HSE06 gained 0.03 eV at +2, 0.04 eV at +1, 0.02 eV at 0, 0.04 eV at −1, 0.03 eV at −2, 0.02 eV at −3 and 0.04 eV at −4.", "The following capture's numbers are only for information, and aren't settled, since one of its two states isn't counted as stable. At a charge of −2 the defect can capture a hole from the valence-band top, which frees 1.52 eV. By the forces that set off that motion, the phonons' mean energy is 16 meV, and so the Huang–Rhys factor is 29. That makes the band 0.20 eV wide at half its height in the cold, and 0.37 eV at 300 K. The two states' parabolas cross 0.59 eV up, which is the classical barrier to capture without light. Any error in HSE06's gap passes into these energies. This capture is at the level (−1/−2), 1.52 eV above the valence-band top and 0.93 eV below the conduction-band bottom. That isn't among the levels above, since the state at a charge of −1 misses being stable by 0.02 eV where it comes nearest. In that state, with one unpaired electron and 64% of the atoms' spin on one Ge and three Se, it has 2 Ge at 2.43 to 2.50 Å and 1 Se at 2.44 Å, where Se had 2 Ge at 2.36 Å, and lies 0.8 Å off the site, and one Se atom has moved 0.8 Å towards the defect's site.", "HSE06 often makes so wide a gap too narrow, by a few tenths of an eV or, in the widest, by over 2 eV, so levels may lie further from one edge or both than is given, and one just inside the true gap may be missed."], "on DD-RSH-CAM": ["Our DFT code then relaxed the perfect cell and seven of the defect's structures in DD-RSH-CAM, on the same lattice but without dispersion forces. The perfect cell's atoms moved by up to 0.02 Å, which gained 0.07 eV, and the defect's structures were given the same moves beforehand. The valence-band top and the gap of 2.85 eV are DD-RSH-CAM's by our DFT code for the crystal's own cell, whose atoms were relaxed likewise, but on a k-mesh and with its symmetry kept. That widened the gap by 0.09 eV. DD-RSH-CAM's share of exact exchange falls from 100% at short range to 14% at long range, which is the inverse of the crystal's electronic permittivity, and is half way between at 0.4 Å.", "At each structure's end our DFT code searched for a lower electronic state, with the net spin free. The atoms were held in that search, so it can miss a state that is lower only once they have moved. For the states that count it found none more than 0.03 eV lower.", "With r²SCAN+rVV10, VASP also relaxed the states that are stable or nearly so in a larger supercell, of 96 atoms whose images lie 15.1 Å apart, and corrected them likewise. That changed their energies by +0.08 eV at +2, −0.07 eV at +1, +0.04 eV at 0, −0.07 eV at −1, +0.05 eV at −2, +0.31 eV at −3 and +0.71 eV at −4. DD-RSH-CAM wasn't run in that cell, and its energies at those charges are given the same changes. A still larger cell might move a level by up to as much again, either way. Any other charge takes the change of the nearest one that was repeated.", "As the Fermi level rises through the gap, the defect's charge goes from +2 to 0, then −2. (+2/0) lies 0.79 eV above the valence-band top and 2.06 eV below the conduction-band bottom. It takes more than one electron at once, but there the charge +1 lies 0.04 eV higher, so near that a negative U isn't shown. (0/−2) lies 1.78 eV above the valence-band top and 1.07 eV below the conduction-band bottom. It takes more than one electron at once, but there the charge −1 lies 0.02 eV higher, so near that a negative U isn't shown.", "Counting from the valence-band top, the study from r²SCAN+rVV10's energies, in HSE06's gap of 2.4 eV, has (+2/+1) at 0.51 eV; (+1/0) at 0.56 eV; (0/−1) at 1.43 eV; (−1/−2) at 1.47 eV. That puts (+2/+1) 1.86 eV, (+1/0) 1.81 eV, (0/−1) 0.94 eV and (−1/−2) 0.91 eV below HSE06's conduction-band bottom.", "At a charge of −2, it has 1 Se at 2.37 Å and 2 Ge at 2.39 to 2.44 Å, where Se had 2 Ge at 2.36 Å, and lies 0.3 Å off the site, and one Se atom has moved 1.2 Å towards the defect's site. At a charge of 0, it has 2 Ge at 2.47 to 2.60 Å and 1 Se at 2.67 Å, where Se had 2 Ge at 2.36 Å, and lies 0.8 Å off the site, and one Se atom has moved 0.9 Å towards the defect's site. At a charge of +2, it has 3 Se at 2.45 to 2.58 Å, where Se had 2 Ge at 2.36 Å (of which 2 Ge are now 3.52 to 3.81 Å away), and lies 2.1 Å off the site, and one Se atom has moved 0.7 Å towards the defect's site.", "At a charge of −4 it can rearrange, but the best such structure that was found misses being stable by 0.14 eV where it comes nearest: it has 2 Se at 2.36 to 2.55 Å and 2 Ge at 2.50 to 2.77 Å, where Se had 2 Ge at 2.36 Å, and lies 1.0 Å off the site, and one Se atom has moved 1.0 Å towards the defect's site.", "The defect's own relaxation in DD-RSH-CAM gained 0.03 eV at +2, 0.04 eV at +1, 0.02 eV at 0, 0.04 eV at −1, 0.02 eV at −2, 0.02 eV at −3 and 0.04 eV at −4.", "The following capture's numbers are only for information, and aren't settled, since one of its two states isn't counted as stable. At a charge of −2 the defect can capture a hole from the valence-band top, which frees 1.76 eV. The atoms then move, by 9.4 amu^½ Å in mass-weighted distance, and give 0.48 eV to phonons, so the emission peaks at 1.28 eV. By the forces that set off that motion, the phonons' mean energy is 16 meV, and so the Huang–Rhys factor is 29. That makes the band 0.21 eV wide at half its height in the cold, and 0.38 eV at 300 K. The two states' parabolas cross 0.85 eV up, which is the classical barrier to capture without light. Any error in DD-RSH-CAM's gap passes into these energies. This capture is at the level (−1/−2), 1.76 eV above the valence-band top and 1.09 eV below the conduction-band bottom. That isn't among the levels above, since the state at a charge of −1 misses being stable by 0.02 eV where it comes nearest. In that state, with one unpaired electron and 55% of the atoms' spin on one Ge and two Se, it has 2 Ge at 2.43 to 2.50 Å and 1 Se at 2.44 Å, where Se had 2 Ge at 2.36 Å, and lies 0.8 Å off the site, and one Se atom has moved 0.8 Å towards the defect's site."]}, "run_times": ["HSE06 single point, with a search for lower states, in our DFT code, 2 runs (48 atoms): 146 to 382 s each on 8 vCPUs (AMD EPYC, Intel Xeon).", "HSE06 relaxation, with a search for lower states, in our DFT code, 8 runs (48 atoms): 101 to 674 s each on 8 vCPUs (AMD EPYC, Intel Xeon).", "HSE06 band edges of the host in our DFT code (6 atoms): 10 s on 16 vCPUs (AMD EPYC).", "HSE06 relaxation of the host's own cell in our DFT code (6 atoms): 11 s on 8 vCPUs (AMD EPYC).", "HSE06 band edges of the host in our DFT code (6 atoms): 81 s on 8 vCPUs (Intel Xeon).", "DD-RSH-CAM single point, with a search for lower states, in our DFT code, 2 runs (48 atoms): 196 to 552 s each on 8 vCPUs (AMD EPYC).", "DD-RSH-CAM relaxation, with a search for lower states, in our DFT code, 8 runs (48 atoms): 168 to 1,432 s each on 8 vCPUs (AMD EPYC, Intel Xeon).", "DD-RSH-CAM band edges of the host in our DFT code (6 atoms): 13 s on 16 vCPUs (AMD EPYC).", "DD-RSH-CAM relaxation of the host's own cell in our DFT code (6 atoms): 17 s on 8 vCPUs (AMD EPYC).", "DD-RSH-CAM band edges of the host in our DFT code (6 atoms): 32 s on 8 vCPUs (Intel Xeon).", "HSE06 single point of a reference in our DFT code, 2 runs (2 to 3 atoms): 7 to 17 s each on 8 vCPUs (AMD EPYC).", "r²SCAN+rVV10 single point, with a search for lower states, in our DFT code, 6 runs (48 atoms): 47 to 97 s each on 8 vCPUs (AMD EPYC, Intel Xeon).", "r²SCAN+rVV10 single point of a reference in our DFT code, 2 runs (2 to 3 atoms): 3 s each on 8 vCPUs (AMD EPYC).", "G₀W₀ of the host in our DFT code (6 atoms): 13 s on 16 vCPUs (AMD EPYC).", "G₀W₀ of a doped supercell in our DFT code, 3 runs (48 atoms): 46 to 52 s each on 16 vCPUs (AMD EPYC)."]}